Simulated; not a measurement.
{"formula": "C14H12ClCoN11", "space_group": "P2_1", "property": "refractive index and optical absorption", "method": {"name": "r²SCAN+rVV10 by independent particles, moved to HSE06's gap, without excitons, local fields, phonons or spin–orbit coupling", "program": "dft", "known_error": "We have no test on magnets, and in our tests on 54 other crystals with direct gaps over 1.2 eV, it missed the refractive index measured below the gap by 3% on average."}, "notes": ["The onsets share the error of HSE06's gap. In our tests on 44 magnetic insulators of 3d metals, HSE06 missed the measured gap, mostly an edge of absorption, by 0.7 eV on average, and was usually too wide.", "The remaining notes are on the crystal's structure and ground state.", "Without a U, the gap in r²SCAN+rVV10 of a compound with moments on an open d shell can be several times too narrow.", "r²SCAN+rVV10 can choose the wrong magnetic order, or give one to a crystal that really has none."], "caution": "Some of these results are doubtful; see the notes after them.", "structure": {"cell": {"a": 7.885, "b": 13.644, "c": 8.059, "beta": 111.52}, "sites": [["Co", "2a", 0.1533, -0.0003, 0.1031], ["C", "2a", 0.0027, 0.5298, 0.6264], ["C", "2a", 0.0836, 0.8568, 0.7517], ["C", "2a", 0.0976, 0.6677, 0.1513], ["C", "2a", 0.1248, 0.1413, 0.5767], ["C", "2a", 0.1158, 0.4556, 0.7382], ["C", "2a", 0.1777, 0.8442, 0.6398], ["C", "2a", 0.2182, 0.1338, 0.4632], ["C", "2a", 0.2055, 0.354, 0.9583], ["C", "2a", 0.2647, 0.8054, 0.2582], ["C", "2a", 0.3087, 0.9583, 0.8361], ["C", "2a", 0.3231, 0.3452, 0.869], ["C", "2a", 0.3629, 0.6406, 0.9256], ["C", "2a", 0.4238, 0.0327, 0.9455], ["C", "2a", 0.4825, 0.6362, 0.8377], ["N", "2a", 0.0056, 0.6119, 0.0474], ["N", "2a", 0.0149, 0.5747, 0.4823], ["N", "2a", 0.0767, 0.4235, 0.8763], ["N", "2a", 0.1378, 0.064, 0.3367], ["N", "2a", 0.1661, 0.9282, 0.8737], ["N", "2a", 0.1978, 0.7225, 0.2808], ["N", "2a", 0.2644, 0.4102, 0.73], ["N", "2a", 0.3282, 0.8827, 0.2538], ["N", "2a", 0.3199, 0.9094, 0.6951], ["N", "2a", 0.3851, 0.0686, 0.0812], ["N", "2a", 0.4248, 0.5745, 0.063], ["H", "2a", 0.0393, 0.3205, 0.2526], ["H", "2a", 0.1103, 0.5578, 0.4276], ["H", "2a", 0.147, 0.1862, 0.6928], ["H", "2a", 0.1554, 0.7955, 0.5286], ["H", "2a", 0.209, 0.316, 0.0767], ["H", "2a", 0.2404, 0.6826, 0.8997], ["H", "2a", 0.3389, 0.1727, 0.4681], ["H", "2a", 0.3238, 0.4242, 0.6381], ["H", "2a", 0.3665, 0.5553, 0.1535], ["H", "2a", 0.4168, 0.9221, 0.6399], ["H", "2a", 0.4428, 0.3008, 0.8937], ["H", "2a", 0.4776, 0.6758, 0.7203], ["Cl", "2a", 0.3388, 0.4804, 0.3859]], "relaxed_in": "r²SCAN+rVV10", "starting_structure": "a measured one from the Crystallography Open Database"}, "values": {"refractive_index_at_long_wavelengths": 1.75, "electronic_permittivity": 3.05, "refractive_index_at_589_nm": 1.78, "refractive_index_at_589_nm_by_polarisation": {"at 46° from c": 1.75, "at 25° from a": 1.77, "along b": 1.81}, "birefringence_at_long_wavelengths": 0.06, "birefringence_at_589_nm": 0.064, "abbe_number": 33, "onset_of_direct_absorption_at_1_per_μm_eV": 4.75, "onset_above_band_gap_eV": 0.68, "onset_of_direct_absorption_at_10_per_μm_eV": 4.81, "direct_absorption_at_589_nm_per_μm": 0, "efficiency_of_an_ideal_solar_cell_0.5_μm_thick_by_direct_absorption_percent": 0.0}, "ground_state": {"method": "r²SCAN+rVV10", "program": "dft", "energy_above_hull_meV_per_atom": 184, "magnetic_order": "antiferromagnetic"}, "notes_on_the_results": {"notes": ["Every transition is moved up by 2.33 eV, which makes the least direct gap 4.13 eV, as in HSE06. The band gap in HSE06 is 4.08 eV, and without phonons nothing is absorbed between the two.", "The transition across r²SCAN+rVV10's least direct gap, at Γ, is forbidden or nearly so: its Kane energy 2|p|²/m is under 0.01 eV. The first transition at that point whose mean Kane energy is 1 eV or more lies 1.69 eV higher.", "Direct absorption that is under 1 per μm, but can still matter in a thick piece, begins at the least direct gap of 4.13 eV.", "Some polarisation reaches 1 per μm at 4.15 eV, but from 4.18 to 4.74 eV none does, and only at 4.78 eV do they all. The first polarisation lies at 23° from c and the last at 54° from c, 77° apart. In between, the strongest absorption falls back to 0.00 per μm, at 4.62 eV.", "Up to 11 eV, the mean ε₂, smoothed by 0.1 eV, has 5 peaks, of which the lowest in energy and the most prominent are 0.37 at 4.8 eV, 6.0 at 5.8 eV, 3.2 at 8.6 eV and 2.8 at 9.6 eV.", "The shift exceeds the gap that it corrects, so the strength of the absorption near the edge is uncertain. Where that absorption is strong, the index is uncertain too, even at long wavelengths. In a magnet one shift for all transitions is crude, and those within an ion's own shell, which colour many such crystals, are missing. Local fields would lower the index and the absorption most for light polarised perpendicular to its chains.", "A weaker band lies below the main absorption, and the onset at 1 per μm may be either's.", "The remaining notes are on the crystal's structure and ground state.", "The spins lie 7.2 Å or more apart and hardly couple, so they would be paramagnetic at all but the lowest temperatures."]}, "run_times": {"this_property": ["HSE06 single point with band energies (78 atoms, 12 k-points, bands at 6 k-points, spin-polarised): 2.3 min on 32 vCPUs (AMD EPYC).", "r²SCAN+rVV10 single point with independent-particle optics (78 atoms, 48 k-points, 24-point k-mesh for the optics, 349 bands, k·p interpolation between the k-points, spin-polarised): 4.1 min on 16 vCPUs (AMD EPYC).", "r²SCAN+rVV10 single point with independent-particle optics (78 atoms, 48 k-points, 1 k-point for the optics, 112 empty bands, spin-polarised): 9.1 min on 16 vCPUs (AMD EPYC).", "Together these used 4.7 vCPU-hours."]}}